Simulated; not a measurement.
{"material": "amorphous SiO₂", "defect": "interstitial Ni", "method": "These results are calculated by density functional theory, in the hybrid HSE06 unless a key names another functional. The film is modelled by 6 periodic cells, with no surface, which were chosen from 12 for a low energy, a wide gap and few dangling bonds. First the learned potential PET-MAD-S 1.6 quenched them from the melt at about 80 K/ps, with springs to keep hot anions from pairing. r²SCAN then aged each by keeping whichever of over 100 local disturbances lowered it, and r²SCAN+rVV10 relaxed it to zero stress. Plain r²SCAN then relaxed its atoms once more. Each site is a random hollow of a cell. The film only relaxes about the defect, and isn't melted or annealed with it, so an impurity that was there during growth may be bonded otherwise. The search can move the defect by a bond or more, and to another place at each charge. Our plane-wave PAW DFT code relaxed each charge at fixed volume and spin, first in r²SCAN (500 eV) from distorted starts and from the neighbouring charges' structures, and then in HSE06 (450 eV) from the best of those, at the k-point (¼, ¼, ¼), with Γ too for the band edges. Spin–orbit coupling and zero-point motion are left out. Charged cells have Kumagai and Oba's correction, and vertical levels that of Gake et al., both in our own code, with the film's dielectric constants from perturbation theory in r²SCAN, at Γ in one to three of its cells.", "known_error": "In our tests, mostly on vacancies, H and main-group guests in oxides and nitrides, a site's thermodynamic level in HSE06 moved by 0.05 eV in VASP at the same structures (root mean square), by 0.2 in a cell four times as large, and by 0.2 with 60% more starts, which moved a mean of six sites by 0.1. Most hardly moved, and a few by 1 eV or more. Those starts moved HSE06's vertical levels by 0.4 eV, and formation energies in both HSE06 and r²SCAN by 0.2, apart from two sites in Si₃N₄. Where we compared them, HSE06's gaps of such cells lay from about 1.5 eV under measured ones (SiO₂ and AlN) to about 1 over (Nb₂O₅), so whether a level near an edge is in a real film's gap isn't settled.", "check_against_measurements": "In HSE06, eleven vertical levels in amorphous oxides were 0.9 eV from measured absorption, photoemission and detrapping energies (root mean square), which misses our bar of 0.6, though an absorption also has the attraction that these leave out. The error in a change was 1.2 eV, against 2.1 for predicting none. HSE06's thermodynamic levels in two silicate glasses failed against redox potentials in melts: under 80% of pairs were in order, and changes were worse than predicting none. A melt compensates each charge and these cells don't, and the errors follow the defect's charge, by about 1 eV for each unit.", "warnings": ["Some of these results are doubtful; see the notes after them."], "definitions": "A level is the Fermi level at which two relaxed charges are equal in energy, whatever barrier lies between them. A vertical level keeps the atoms of its first charge, and has no attraction between electron and hole. Each method's edges are its own highest filled and lowest empty levels of the same cell with nothing added. They can be tail states, and they and the film's own traps can lie on the miscoordinated atoms that a fast quench leaves. U is the level at which a charge gains an electron less that at which it loses one. It is given only at sites where every carrier is on or beside the defect, and the spin on the Ni changes in both steps with no bond between anions made or broken, so its mean needn't be the difference of the mean levels. A carrier counts as spread if under about half of it lies in a sphere of 15 atoms' volume. So small a cell can't hold a shallow, hydrogen-like state. A state with no unpaired electron is spin-restricted. Each method has its own state of each charge, which is the lowest that it found, except that one with a spread carrier has to be 0.7 eV lower to count, and one with a carrier trapped elsewhere 0.5 eV. Charges that weren't tried can be lower, as the film itself can trap further carriers. A bond is any contact within 0.45 Å of the covalent radii's sum that no third atom bridges at over 80°. Formation energies have the Fermi level at the method's own valence edge, and exchange atoms with fcc Ni. They leave out what the glass itself gained, where undoing the defect shows a gain. If the Ni held all the change, its formal valence would be the charge. An atom's spin or share is that in its Voronoi cell.", "charges_tried": ["+2", "+1", "0"], "charges_left_out_as_too_large_for_the_cell": ["+4", "+3"], "site": "1 of 6", "place_angstrom": [3.6, 2.46, 7.01], "the_host_cells_atoms_by_number_of_bonds_in_r2scan": {"O": {"2": 72}, "Si": {"4": 36}}, "structure_before_relaxing_made_from_the_r2scan_host": {"lattice_angstrom": [[11.376, -0.183, 0.083], [-0.183, 11.779, 0.377], [0.083, 0.377, 11.96]], "positions_angstrom": {"O1": [1.97, 9.82, 11.91], "O2": [2.3, 9.64, 4.19], "O3": [10.48, 2.21, 10.49], "O4": [1.3, 4.61, 3.98], "O5": [5.87, 3.27, 6.01], "O6": [4.55, 8.43, 3.78], "O7": [4.61, 11.02, 4.01], "O8": [11.03, 9.3, 10.87], "O9": [1.16, 7.24, 3.78], "O10": [1.61, 10.75, 9.49], "O11": [3.93, 6.27, 11.7], "O12": [4.97, 10.13, 6.44], "O13": [10.45, 5.49, 7.13], "O14": [9.49, 6.19, 12.12], "O15": [6.29, 6.56, 4.25], "O16": [8.74, 8.62, 4.32], "O17": [3.85, 6.69, 9.14], "O18": [0.23, 9.35, 2.57], "O19": [5.28, 1.68, 1.22], "O20": [6.49, 10.69, 10.13], "O21": [9.2, 9.83, 6.56], "O22": [8.81, 4.47, 2.39], "O23": [4.32, 10.02, 8.95], "O24": [0.41, 2.1, 4.07], "O25": [6.4, 5.69, 6.76], "O26": [2.71, 11.08, 7.15], "O27": [5.01, 6.68, 1.91], "O28": [6.47, 3.86, 8.61], "O29": [10.86, 10.85, 0.69], "O30": [0.01, 9.15, 5.22], "O31": [6.12, 5.9, 10.27], "O32": [1.33, 6.48, 8.06], "O33": [1.57, 1.25, 7.79], "O34": [4.58, 4.18, 1.63], "O35": [8.68, 10.7, 11.4], "O36": [2.53, 0.57, 12.23], "O37": [7.26, 2.81, 3.79], "O38": [0.4, 1.68, 1.44], "O39": [8.39, 0.94, 9.36], "O40": [8.34, 3.88, 6.79], "O41": [9.13, 7.06, 2.36], "O42": [0.98, 3.34, 6.29], "O43": [11.14, 4.56, 11.08], "O44": [3.51, 9.99, 1.9], "O45": [5.22, 8.38, 10.73], "O46": [10.27, 3.97, 5.01], "O47": [10.62, 11.44, 3.35], "O48": [2.98, 8.46, 7.41], "O49": [6.85, 8.41, 2.46], "O50": [8.49, 4.7, 10.19], "O51": [8.59, 6.02, 5.35], "O52": [1.84, 8.19, 9.87], "O53": [10.85, 8.11, 7.69], "O54": [10.34, 6.46, 9.56], "O55": [6.0, 0.86, 5.24], "O56": [10.48, 1.89, 7.87], "O57": [2.49, 5.82, 1.98], "O58": [6.36, 3.37, 11.1], "O59": [7.77, 2.43, 1.17], "O60": [2.82, 2.29, 1.79], "O61": [9.56, 1.97, 2.91], "O62": [0.11, 10.85, 7.28], "O63": [9.08, 9.69, 2.03], "O64": [10.58, 11.65, 9.97], "O65": [0.95, 3.55, 8.92], "O66": [7.04, 0.82, 11.59], "O67": [11.23, 5.51, 2.11], "O68": [4.67, 2.54, 3.69], "O69": [4.29, 10.86, 11.42], "O70": [7.08, 10.49, 5.05], "O71": [1.66, 2.88, 11.32], "O72": [7.17, 8.11, 6.27], "Si73": [8.43, 8.43, 2.76], "Si74": [10.99, 1.27, 2.9], "Si75": [2.52, 7.44, 8.6], "Si76": [9.83, 5.47, 10.72], "Si77": [10.29, 10.69, 11.25], "Si78": [1.83, 1.63, 0.7], "Si79": [5.08, 9.95, 10.34], "Si80": [6.75, 4.14, 7.05], "Si81": [5.96, 2.37, 4.67], "Si82": [9.43, 4.84, 6.08], "Si83": [3.73, 9.78, 3.46], "Si84": [5.6, 11.08, 5.29], "Si85": [8.33, 2.94, 2.59], "Si86": [7.11, 6.62, 5.65], "Si87": [11.09, 6.58, 8.14], "Si88": [2.96, 10.51, 0.49], "Si89": [1.41, 11.43, 8.04], "Si90": [4.35, 2.66, 2.11], "Si91": [10.75, 9.39, 6.72], "Si92": [0.4, 3.38, 10.44], "Si93": [3.75, 9.9, 7.46], "Si94": [4.8, 6.82, 10.46], "Si95": [0.4, 3.55, 4.8], "Si96": [1.25, 9.54, 10.5], "Si97": [0.92, 8.83, 3.95], "Si98": [9.98, 1.26, 9.28], "Si99": [6.57, 1.88, 0.26], "Si100": [9.66, 5.68, 1.75], "Si101": [1.19, 5.85, 2.94], "Si102": [0.66, 2.57, 7.66], "Si103": [8.03, 9.31, 5.59], "Si104": [5.67, 7.51, 3.1], "Si105": [7.53, 11.69, 10.82], "Si106": [10.56, 10.31, 2.19], "Si107": [3.94, 5.63, 1.33], "Si108": [6.88, 4.48, 10.05], "Ni109": [3.6, 2.46, 7.01]}}, "gap_in_hse06_ev": 7.56, "gap_in_r2scan_ev": 6.42, "levels": [{"charges": "+2/+1", "above_valence_edge_in_hse06_ev": 1.35, "below_conduction_edge_in_hse06_ev": 6.21, "above_valence_edge_in_r2scan_ev": 0.62}, {"charges": "+1/0", "above_valence_edge_in_hse06_ev": 4.99, "below_conduction_edge_in_hse06_ev": 2.57, "above_valence_edge_in_r2scan_ev": 3.57}], "vertical_levels": [{"from_charge": "+2", "to_charge": "+1", "above_valence_edge_in_hse06_ev": 2.28, "below_conduction_edge_in_hse06_ev": 5.28}, {"from_charge": "+1", "to_charge": "+2", "above_valence_edge_in_hse06_ev": 0.36, "below_conduction_edge_in_hse06_ev": 7.2}, {"from_charge": "+1", "to_charge": "0", "above_valence_edge_in_hse06_ev": 6.8, "below_conduction_edge_in_hse06_ev": 0.76}, {"from_charge": "0", "to_charge": "+1", "above_valence_edge_in_hse06_ev": 2.79, "below_conduction_edge_in_hse06_ev": 4.77}], "u_by_charge_in_hse06_ev": {"+1": 3.64}, "states_in_hse06": [{"charge": "+2", "unpaired_electrons": 2, "carriers": "on or beside the defect", "lowest_of_the_charges_tried_at_fermi_levels": "below 1.35 eV", "formation_energy_in_r2scan_ev": -0.77, "correction_included_in_hse06_ev": 2.01, "bonds_of_the_added_Ni": "O at 1.94, O at 2.03, O at 2.08 Å", "atoms_with_most_spin": [{"atom": "Ni109", "spin": 1.84}], "unpaired_electrons_tried_in_either_method": [0, 2], "starts": {"HSE06": 1, "r²SCAN": 12}, "largest_force_ev_per_angstrom": 0.032, "relaxed_positions_of_atoms_that_moved_over_0.15_angstrom": {"O2": [2.45, 9.32, 4.19], "O6": [4.95, 8.69, 3.72], "O7": [4.45, 11.1, 4.14], "O9": [1.05, 7.12, 3.63], "O12": [4.94, 9.97, 6.46], "O13": [10.37, 5.43, 7.31], "O14": [9.42, 6.01, 12.2], "O16": [8.51, 8.79, 4.15], "O18": [0.41, 9.42, 2.54], "O21": [9.23, 9.86, 6.4], "O22": [8.64, 4.38, 2.53], "O27": [4.76, 6.75, 2.05], "O32": [1.23, 6.48, 8.19], "O33": [1.84, 1.21, 7.49], "O37": [7.19, 2.51, 3.89], "O41": [9.27, 6.92, 2.51], "O43": [11.17, 4.63, 10.88], "O49": [6.97, 8.14, 2.11], "O54": [10.23, 6.62, 9.64], "O55": [5.44, 0.86, 5.54], "O56": [10.66, 1.75, 7.8], "O57": [2.37, 5.67, 1.85], "O62": [0.17, 10.79, 7.14], "O63": [9.27, 9.48, 1.86], "O65": [1.12, 3.38, 8.92], "O67": [11.15, 5.18, 2.13], "O70": [7.03, 10.72, 5.2], "Si73": [8.49, 8.31, 2.62], "Si84": [5.47, 11.04, 5.38], "Si85": [8.26, 2.82, 2.67], "Si93": [3.79, 9.76, 7.53], "Si97": [0.98, 8.7, 3.87], "Si100": [9.6, 5.51, 1.84], "Si101": [1.12, 5.7, 2.86], "Ni109": [3.63, 1.07, 6.43]}}, {"charge": "+1", "unpaired_electrons": 1, "carriers": "on or beside the defect", "lowest_of_the_charges_tried_at_fermi_levels": "above 1.35 eV and below 4.99 eV", "formation_energy_in_r2scan_ev": -0.16, "correction_included_in_hse06_ev": 0.57, "bonds_of_the_added_Ni": "O at 2.03, O at 2.13 Å", "atoms_with_most_spin": [{"atom": "Ni109", "spin": 0.96}], "unpaired_electrons_tried_in_either_method": [1, 3], "starts": {"HSE06": 1, "r²SCAN": 16}, "largest_force_ev_per_angstrom": 0.053, "relaxed_positions_of_atoms_that_moved_over_0.15_angstrom": {"O33": [1.74, 1.25, 7.64], "O37": [7.25, 2.62, 3.87], "O55": [5.65, 0.87, 5.42], "O70": [7.09, 10.65, 5.19], "Ni109": [3.84, 1.13, 6.53]}}, {"charge": "0", "unpaired_electrons": 0, "carriers": "on or beside the defect", "lowest_of_the_charges_tried_at_fermi_levels": "above 4.99 eV", "formation_energy_in_r2scan_ev": 3.41, "bonds_of_the_added_Ni": "O at 1.87, O at 1.91, Si at 2.11 Å", "other_minima": [{"uncorrected_energy_over_this_in_hse06_ev": 0.51, "unpaired_electrons": 2}], "unpaired_electrons_tried_in_either_method": [0, 2], "starts": {"HSE06": 2, "r²SCAN": 19}, "largest_force_ev_per_angstrom": 0.028, "relaxed_positions_of_atoms_that_moved_over_0.15_angstrom": {"O2": [2.37, 9.68, 4.04], "O6": [4.39, 8.33, 3.22], "O7": [4.84, 10.84, 3.93], "O11": [3.96, 6.48, 11.8], "O12": [4.74, 9.52, 6.12], "O15": [6.2, 6.85, 4.47], "O16": [8.5, 8.73, 4.36], "O21": [9.33, 9.91, 6.53], "O23": [4.54, 9.82, 8.76], "O26": [2.89, 11.07, 7.24], "O27": [5.22, 6.18, 2.13], "O32": [1.22, 6.41, 8.23], "O34": [4.35, 3.98, 1.26], "O36": [2.46, 0.66, 11.89], "O41": [9.23, 7.06, 2.5], "O43": [11.11, 4.65, 10.95], "O44": [3.54, 10.38, 1.79], "O48": [2.73, 8.43, 7.53], "O49": [6.87, 8.23, 2.34], "O52": [1.8, 8.11, 10.03], "O54": [10.17, 6.56, 9.55], "O55": [5.87, 0.96, 5.15], "O60": [2.82, 2.02, 1.83], "O62": [0.28, 10.81, 7.24], "O68": [4.69, 2.72, 3.58], "O69": [4.21, 10.84, 11.21], "O70": [7.0, 10.59, 5.54], "O71": [1.65, 3.07, 11.41], "O72": [7.36, 8.12, 6.53], "Si75": [2.41, 7.38, 8.73], "Si83": [3.79, 9.82, 3.27], "Si84": [5.41, 10.96, 5.46], "Si86": [7.12, 6.72, 5.78], "Si88": [2.95, 10.63, 0.34], "Si93": [3.78, 9.66, 7.38], "Si103": [8.02, 9.39, 5.76], "Ni109": [4.39, 0.5, 6.2]}}], "notes_on_the_results": {"warnings": ["HSE06 often shares a hole between two O in silica, as at five of our six sites of Al there, where spin resonance finds it on one."]}}